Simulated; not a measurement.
{"formula": "YMgAlSe4", "space_group": "Imma", "property": "point defect", "of": {"defect": "Se vacancy", "site": ["Se", "8i", 0.2408, 0.25, 0.9963]}, "method": {"name": "HSE06 supercell at one k-point, with the atoms held where r²SCAN+rVV10 left them after a search in PBEsol, and corrected for its size", "program": "VASP 6.6.1, with our DFT code for the band gap and the permittivities, and pydefect 0.10.1 for the correction", "known_error": "Seven anion vacancies' levels were 0.5 eV from measured ones on average."}, "notes": ["Only the nearest neighbours are listed, so longer bonds may be left out.", "A shallow level's depth isn't the hybrid's own, since the model takes its mass and permittivity from the study in r²SCAN."], "caution": "Some of these results are doubtful; see the notes after them.", "values": {"host_band_gap_eV": 1.4, "stable_charges": [2, 1, 0], "further_charges_may_be_stable": true, "transition_levels": [{"charges": "+2/+1", "above_valence_band_eV": 1.31, "below_conduction_band_eV": 0.09, "kind": "shallow donor"}, {"charges": "+1/0", "above_valence_band_eV": 1.37, "below_conduction_band_eV": 0.02, "kind": "shallow donor"}]}, "structure": {"cell": {"a": 7.867, "b": 7.874, "c": 11.121}, "sites": [["Y", "4c", 0.25, 0.25, 0.25], ["Mg", "4a", 0, 0, 0], ["Al", "4e", 0, 0.25, 0.619], ["Se", "8h", 0, 0.0065, 0.7524], ["Se", "8i", 0.2408, 0.25, 0.9963]], "relaxed_in": "r²SCAN+rVV10", "starting_structure": "a calculated one from the Alexandria database"}, "ground_state": {"method": "r²SCAN+rVV10", "program": "our DFT code", "energy_above_hull_meV_per_atom": 58, "magnetic_order": "none"}, "notes_on_the_results": {"notes": ["Charges from +2 to 0 were calculated, in a supercell of 56 atoms whose images lie 11.1 Å apart. There, at one mean-value k-point, away from Γ, VASP relaxed nine defect structures with PBEsol, and then, with r²SCAN+rVV10, the best at each charge that the defect held. A relaxation stops, often at its first step in the second functional, once it is predicted to gain under 4 meV more in the first or 8 meV in the second, and that gain is counted. One that runs out of steps may have up to 50 meV left. The size correction (after Kumagai and Oba) uses a static permittivity of 11.8 to 13.5 by axis. Of two sites it is on the one that is lowest at a charge of +2, by 0.50 eV in PBEsol. Its other charges were started only there, and on another site its levels may differ.", "VASP then ran HSE06 on three of the defect's structures and on the perfect cell, with the atoms held. Those are the states that were stable in r²SCAN or might become so, and the hybrid hasn't tested any other charge. The valence-band top is the perfect cell's highest level, moved by r²SCAN's step from its k-point to the true top, and the gap of 1.4 eV is HSE06's by our DFT code.", "As the Fermi level rises through the gap, the defect's charge goes from +2 to +1, then 0. (+2/+1) is shallow: no deeper state of its electron was found, and a hydrogen-like model with a calculated band mass of 0.26 free-electron masses binds it by roughly 0.091 eV. (+1/0) is shallow: no deeper state of its electron was found, and a hydrogen-like model with a calculated band mass of 0.26 free-electron masses binds it by roughly 0.023 eV. No negative state was found to be stable in the gap.", "Counting from the valence-band top, the study from r²SCAN+rVV10's energies, in the same gap, has (+2/+1) shallow, about 0.091 eV from the conduction-band bottom by a hydrogen-like model; (+1/0) shallow, about 0.023 eV from the conduction-band bottom by a hydrogen-like model.", "At a charge of +2, one Al atom nearby moves 1.8 Å away from the site, and then has 4 Se at 2.41 to 2.81 Å.", "In HSE06 some of the charge is in a band at a charge of +1, so that state is left out.", "No run was made at a negative charge, since the search stops where PBEsol shows no level of the defect's own for more electrons, so such a state isn't ruled out.", "These further numbers aren't settled. A state at a charge of +1 isn't counted, since some of the charge is in a band. If it is counted, then by HSE06's own states, at +2, +1 and 0, (+2/+1) lies 0.36 eV inside the conduction band. The energy of so spread an electron depends on the cell. At its one k-point, the perfect crystal's lowest empty level lies 0.68 eV above the conduction-band bottom, and the electron gains up to 0.09 eV by exchange with itself.", "The remaining notes are on the crystal's structure and ground state.", "At its size, the gap in r²SCAN+rVV10 is typically 20 to 40% too narrow, by our tests, and can be under half the real one."]}, "run_times": {"this_property": ["Our DFT code, r²SCAN single point, 2 runs (14 atoms): 8 s (3×3×3 k-mesh) and 18 s (5×5×5 k-mesh) on 4 vCPUs (AMD EPYC).", "Our DFT code, r²SCAN single point with band energies (14 atoms, 3×3×3 k-mesh, bands at 47 k-points): 10 s on 16 vCPUs (AMD EPYC).", "Our DFT code, r²SCAN single point with band energies, 2 runs (14 atoms): 11 s (3×3×3 k-mesh, bands at 5 k-points) and 13 s (4×4×4 k-mesh, bands at 4 k-points) on 4 vCPUs.", "Our DFT code, HSE06 single point (14 atoms, 48 k-points): 2.2 min on 16 vCPUs (Intel Xeon).", "Our DFT code, r²SCAN DFPT Γ-point phonons, permittivity and Born charges with their ground state (14 atoms, 72 k-points, further k-points of its own for the field's response): 60 s on 16 vCPUs (AMD EPYC).", "pydefect, finite-size charge corrections, 8 runs: 2 to 3 s each on 4 vCPUs, summing to 21 s.", "Its runs, timed or not, include those on the perfect crystal, and the semilocal search for the defect's structures."]}}